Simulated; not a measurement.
{"title": "H(g) + Cl* → HCl(g), at a surface Si atom on Cl-covered Si(001)-2×1, strained by +1.5% in its plane", "sort": "abstraction by a radical", "process": "epitaxy on Si from the vapour, or its doping, pretreatment or contamination", "equation": "H(g) + Cl* → HCl(g)", "surface": "Cl-covered Si(001)-2×1, strained by +1.5% in its plane: rows of dimers, eight to a cell. Each dangling bond bears Cl. The site is a surface Si atom. In the equation, * marks a group on the surface.", "molecules": ["atomic hydrogen"], "series": [{"series": "abstraction by a radical, as the strain changes (reaction: H(g) + Cl* → HCl(g); crystal: Si; face: (001)-2×1; cover of the other sites: Cl; at a surface Si atom)", "what_changes": "the strain", "here": "strained by +1.5% in its plane"}], "method": {"slab": "The slab has 7 atomic layers, and was built, before its strain, at the bulk's r²SCAN+rVV10 lattice constants. Its lowest two layers are held, as is the underside's ending of H. The top's reconstruction and cover were chosen, and weren't tested against others. For this record DFT relaxed all but the 64 held atoms of the slab's 160 (Si₁₁₂H₃₂Cl₁₆), in a periodic cell of 15.61 by 15.61 Å at 90° (2.44 nm²) that is 25 Å high.", "dft": "Plane-wave PAW DFT in our DFT code, with a cutoff of 510 eV (around which the plane waves fade out), the single k-point (0.25, 0.25), Gaussian smearing of 0.02 eV and a dipole correction. Each gas is one molecule in a box, at the same cutoff. Structures were converged on r²SCAN+rVV10's own forces, to 0.03 eV/Å unless a doubt says otherwise, by our optimiser, in which a learned potential only chooses the next point. Each energy is then a single point with a search for lower electronic states, magnetic ones included. The values in HSE06-D3(BJ), rev-vdW-DF2 and RPBE are such single points on r²SCAN+rVV10's structures, and not those methods' own minima or saddles. RPBE has no dispersion term, so can put a state that dispersion binds, as it does a large adsorbed molecule, far too high.", "search": "Paths were searched with the potential PET-MAD (PET-MAD-S 1.6, learned from r²SCAN without spin), with D3(BJ) added. From 1 choice of reacting atoms it relaxed 80 poses with the bonds half made, tried to climb from 16 of them to saddles, and drove the bonds from 10 other starts, and found 10 paths, repeats included. One of the lowest paths was then tried in DFT. Each saddle has a negative curvature in DFT, and was followed down on both sides. A lower path, or another reaction altogether, may exist. Any barrier between the gas and the path's start wasn't searched for in DFT.", "clusters": "A value “on a cluster” is the slab's in HSE06-D3(BJ), plus the named method's less HSE06-D3(BJ)'s on H10ClSi4, which is cut from each structure around the reacting atoms, with H on its 9 cut bonds. A gas is its own cluster. Those runs are our DFT code's, all-electron and scalar-relativistic, with the functionals in x2c-TZVPPall with added diffuse functions, and with no counterpoise correction. CCSD(T) is on restricted Hartree–Fock orbitals, with a frozen core and frozen natural orbitals, in x2c-TZVPPall, and MP2 adds the step to x2c-QZVPPall with diffuse functions, without extrapolating. Whatever the cluster leaves out, such as most of a molecule's binding by dispersion, stays the hybrid's. As a test of the cut, the change from r²SCAN+rVV10 to HSE06-D3(BJ) in the barrier differs by 0.00 eV between cluster and slab, or 1% of that value.", "zero_point_terms": "They are harmonic, from the vibrations of 6 atoms at and around the reacting bonds, with all the others held. Each is for r²SCAN+rVV10's own states, and needn't suit a method whose value is between others."}, "known_errors": ["This sort of step missed our check against measurements. Against 3 measured activation energies for an H atom to take hydrogen from silicon or diamond, with zero-point terms added and the lowest of our mechanisms for each, r²SCAN+rVV10 was off by 0.15 eV on average (131% of their mean size), and too low in each. Most of that error is diamond's, as silicon has almost no barrier.", "In 94 random steps of this kind, a second search with two to four times the tries found a path more than 0.1 eV lower, or one with no barrier, in 6, where barriers averaged 1.0 eV. Six slower ones hadn't ended, and neither search can find a mechanism that wasn't among its routes.", "On our structures, mostly of non-metals, VASP's single points repeated 133 of r²SCAN+rVV10's barriers to 0.008 eV on average (1% of their mean size), and 159 reaction energies to 0.012 eV (1%). A finer k-mesh moved such values by under 0.01 eV on average (under 1%), and by 0.17 eV at most.", "Energies are electronic ones, extrapolated to no smearing, with no zero-point, thermal or entropy terms and no spin–orbit coupling. They hold for this slab and coverage, and the slab's size wasn't varied for this case."], "reacting_bonds": {"site_and_mechanism": "the radical bonds to the Cl atom", "bonds_to_form": ["H161–Cl159"], "bonds_to_break": ["Si11–Cl159"]}, "outcome": "One saddle was found on the path.", "values": [{"quantity": "barrier", "definition": "The energy of the saddle less that of intermediate 1.", "eV": {"r²SCAN+rVV10": 0.22, "CCSD(T) on a cluster": 0.51, "HSE06-D3(BJ)": 0.35, "rev-vdW-DF2": 0.12, "RPBE": 0.21, "ωB97M-V on a cluster": 0.5}, "agreement": "The slab's 3 methods with dispersion span 0.23 eV, or 105% of r²SCAN+rVV10's value.", "zero_point_term_to_add_eV": {"r²SCAN+rVV10": 0.0}}, {"quantity": "saddle's energy from the gas", "definition": "The energy of the saddle less that of the reactants apart. It's negative where the saddle lies below the gas's level.", "eV": {"r²SCAN+rVV10": 0.18, "CCSD(T) on a cluster": 0.5, "HSE06-D3(BJ)": 0.34, "rev-vdW-DF2": 0.07, "RPBE": 0.25, "ωB97M-V on a cluster": 0.52}, "agreement": "The slab's 3 methods with dispersion agree on the sign, and span 0.27 eV, or 150% of r²SCAN+rVV10's value. RPBE, without dispersion, has the same sign as r²SCAN+rVV10.", "zero_point_term_to_add_eV": {"r²SCAN+rVV10": 0.02}}, {"quantity": "reverse barrier", "definition": "The energy of the saddle less that of the path's end.", "eV": {"r²SCAN+rVV10": 0.68, "CCSD(T) on a cluster": 1.01, "HSE06-D3(BJ)": 0.84, "rev-vdW-DF2": 0.71, "RPBE": 0.91, "ωB97M-V on a cluster": 0.96}, "agreement": "The slab's 3 methods with dispersion span 0.16 eV, or 24% of r²SCAN+rVV10's value.", "zero_point_term_to_add_eV": {"r²SCAN+rVV10": -0.12}}, {"quantity": "largest rise", "definition": "Each method's own largest rise from one state to a later one, between the reactants and the products, among the states that it calculated. In r²SCAN+rVV10 it's from intermediate 1 to the saddle.", "eV": {"r²SCAN+rVV10": 0.22, "CCSD(T) on a cluster": 0.51, "HSE06-D3(BJ)": 0.35, "rev-vdW-DF2": 0.14, "RPBE": 0.25, "ωB97M-V on a cluster": 0.52}, "agreement": "The slab's 3 methods with dispersion span 0.21 eV, or 95% of r²SCAN+rVV10's value.", "zero_point_term_to_add_eV": {"r²SCAN+rVV10": 0.0}}, {"quantity": "adsorption energy", "definition": "The energy of intermediate 1 less that of the reactants apart. It's negative where the gas binds, before it reacts. Only places near the reacting sites were searched.", "eV": {"r²SCAN+rVV10": -0.04, "CCSD(T) on a cluster": -0.01, "HSE06-D3(BJ)": -0.02, "rev-vdW-DF2": -0.05, "RPBE": 0.04, "ωB97M-V on a cluster": 0.02}, "agreement": "The slab's 3 methods with dispersion agree on the sign, and span 0.03 eV. RPBE, without dispersion, has the opposite sign to r²SCAN+rVV10.", "zero_point_term_to_add_eV": {"r²SCAN+rVV10": 0.02}}, {"quantity": "reaction energy", "definition": "The energy of the products apart less that of the reactants apart. It's negative where the step releases energy. The surface after was relaxed from this path's end, and may not be in its lowest form.", "eV": {"r²SCAN+rVV10": -0.38, "CCSD(T) on a cluster": -0.37, "HSE06-D3(BJ)": -0.33, "rev-vdW-DF2": -0.49, "RPBE": -0.71, "ωB97M-V on a cluster": -0.29}, "agreement": "The slab's 3 methods with dispersion agree on the sign, and span 0.16 eV, or 42% of r²SCAN+rVV10's value. RPBE, without dispersion, has the same sign as r²SCAN+rVV10.", "zero_point_term_to_add_eV": {"r²SCAN+rVV10": 0.14}}, {"quantity": "reaction energy before anything leaves", "definition": "The energy of the path's end less that of the reactants apart.", "eV": {"r²SCAN+rVV10": -0.51, "CCSD(T) on a cluster": -0.51, "HSE06-D3(BJ)": -0.5, "rev-vdW-DF2": -0.63, "RPBE": -0.66, "ωB97M-V on a cluster": -0.44}, "agreement": "The slab's 3 methods with dispersion agree on the sign, and span 0.13 eV, or 25% of r²SCAN+rVV10's value. RPBE, without dispersion, has the same sign as r²SCAN+rVV10.", "zero_point_term_to_add_eV": {"r²SCAN+rVV10": 0.14}}, {"quantity": "desorption energy of what leaves", "definition": "The energy of the products apart less that of the path's end. It includes the surface's relaxation afterwards, and no barrier to it was searched for.", "eV": {"r²SCAN+rVV10": 0.13, "CCSD(T) on a cluster": 0.14, "HSE06-D3(BJ)": 0.17, "rev-vdW-DF2": 0.14, "RPBE": -0.04, "ωB97M-V on a cluster": 0.14}, "agreement": "The slab's 3 methods with dispersion agree on the sign, and span 0.04 eV, or 31% of r²SCAN+rVV10's value. RPBE, without dispersion, has the opposite sign to r²SCAN+rVV10.", "zero_point_term_to_add_eV": {"r²SCAN+rVV10": 0.0}}], "rate_constants": {"about": "log₁₀ of rates in s⁻¹ over one saddle at one site, by harmonic transition-state theory. Each takes its method's energies, and r²SCAN+rVV10's quantum vibrations of the atoms that the zero-point terms cover, with those under 50 cm⁻¹ raised to that. The spread is that of the methods with dispersion. It isn't the whole error, since tunnelling, other paths, anharmonic motion and the other atoms' entropy are left out. None is given where a barrier is too low for the theory, or from a molecule that the method binds by under 3kT. They haven't been checked against measurements, and aren't rates of growth or etching.", "tables": [{"of": "From the gas over the saddle. It's for a free site and an ideal gas at 1 Torr, and holds while adsorbed molecules mostly desorb again. None is given where they would mostly fill the site.", "rates": [{"celsius": 400, "log10_per_second": {"r²SCAN+rVV10": 4.6, "CCSD(T) on a cluster": 2.2, "HSE06-D3(BJ)": 3.4, "rev-vdW-DF2": 5.4, "RPBE": 4.0, "ωB97M-V on a cluster": 2.0}, "spread_in_decades": 3.4}, {"celsius": 600, "log10_per_second": {"r²SCAN+rVV10": 4.9, "CCSD(T) on a cluster": 3.1, "HSE06-D3(BJ)": 4.0, "rev-vdW-DF2": 5.6, "RPBE": 4.5, "ωB97M-V on a cluster": 3.0}, "spread_in_decades": 2.6}, {"celsius": 800, "log10_per_second": {"r²SCAN+rVV10": 5.2, "CCSD(T) on a cluster": 3.7, "HSE06-D3(BJ)": 4.4, "rev-vdW-DF2": null, "RPBE": 4.8, "ωB97M-V on a cluster": 3.6}}, {"celsius": 1000, "log10_per_second": {"r²SCAN+rVV10": 5.4, "CCSD(T) on a cluster": 4.1, "HSE06-D3(BJ)": 4.7, "rev-vdW-DF2": null, "RPBE": 5.1, "ωB97M-V on a cluster": 4.0}}]}]}, "notes": ["Where two minima follow each other on the path, the saddle between them wasn't located. They can differ in conformation or in bonding."], "states": {"about": "All of these are r²SCAN+rVV10's, unless a key names another method. An atom's number is its place in the cell, and a bonded neighbour is any atom within about 1.3 times the sum of the covalent radii, which at a saddle can be a mere contact. Energies count from the surface before the step, with any arriving gas far away. An imaginary wavenumber is from DFT's curvature along a direction that the optimiser's model gave, so its size is a lower limit. Stiff vibrations are the harmonic ones above 1300 cm⁻¹, of the atoms around the reacting bonds alone. Bader's charges are left out where their basins were doubtful, and on a slab with covalent bonds between like atoms, where their signs can mislead. Löwdin's are on another scale, and are too positive by the electrons that their orbitals miss, as their mean shows. Atoms' moments are Hirshfeld's. A slab's gap and edges are those of the whole thin slab at its k-points, surface states and underside included, so they aren't the material's own. Those points omit Γ, so they can overstate even the slab's gap, and serve only to compare states. Where a molecule has no bound empty level, its LUMO is a state of its box. The dipole is the whole cell's, and is positive where its positive end is on top.", "in_order": [{"state": "the surface before the step", "is": "a minimum", "lengths_Å": {"Si11–Cl159": 2.06}, "bonded_neighbours_Å": {"Si11": "Cl159 2.06, Si23 2.37, Si27 2.37, Si12 2.43", "Cl159": "Si11 2.06"}, "loewdin_charges_e": {"Si11": 0.37, "Cl159": -0.2, "mean of all atoms": 0.04}, "gap_eV": {"r²SCAN+rVV10": 1.68, "HSE06-D3(BJ)": 2.14}, "band_edges_from_the_vacuum_eV": {"r²SCAN+rVV10": {"highest_filled": -6.4, "lowest_empty": -4.72}, "HSE06-D3(BJ)": {"highest_filled": -6.73, "lowest_empty": -4.59}}, "dipole_e_Å": -1.24}, {"state": "the arriving gas", "is": "an atom of H", "bonded_neighbours_Å": {"H161": "none"}, "loewdin_charges_e": {"H161": 0.0, "mean of all atoms": 0.0}, "moments_muB": {"molecule": 1.0, "H161": 1.0}}, {"state": "the path's start", "is": "a minimum", "energy_eV": -0.04, "lengths_Å": {"H161–Cl159": 3.15, "Si11–Cl159": 2.06}}, {"state": "intermediate 1", "is": "a minimum", "energy_eV": -0.04, "lengths_Å": {"H161–Cl159": 2.92, "Si11–Cl159": 2.06}, "bonded_neighbours_Å": {"Si11": "Cl159 2.06, Si27 2.37, Si23 2.37, Si12 2.43", "Cl159": "Si11 2.06", "H161": "none"}, "loewdin_charges_e": {"Si11": 0.37, "Cl159": -0.19, "H161": 0.0, "mean of all atoms": 0.04}, "moments_muB": {"cell": 1.0, "H161": 0.93}, "gap_eV": {"r²SCAN+rVV10": 1.68, "HSE06-D3(BJ)": 2.14}, "dipole_e_Å": -1.25}, {"state": "the saddle", "is": "a saddle", "energy_eV": 0.18, "lengths_Å": {"H161–Cl159": 1.69, "Si11–Cl159": 2.21}, "angles_deg": {"Si11–Cl159–H161": 174}, "imaginary_wavenumber_per_cm": 692, "bonded_neighbours_Å": {"Si11": "Cl159 2.21, Si27 2.36, Si23 2.37, Si12 2.42", "Cl159": "H161 1.69, Si11 2.21", "H161": "Cl159 1.69"}, "loewdin_charges_e": {"Si11": 0.26, "Cl159": -0.15, "H161": 0.06, "mean of all atoms": 0.04}, "moments_muB": {"cell": 1.0, "H161": 0.53, "Si11": 0.17, "Cl159": 0.15}, "gap_eV": {"r²SCAN+rVV10": 1.38, "HSE06-D3(BJ)": 1.77}, "dipole_e_Å": -1.22}, {"state": "the path's end", "is": "a minimum", "energy_eV": -0.51, "lengths_Å": {"H161–Cl159": 1.28, "Si11–Cl159": 3.58}, "stiff_vibrations_per_cm": [2939], "bonded_neighbours_Å": {"Si11": "Si27 2.35, Si23 2.35, Si12 2.40", "Cl159": "H161 1.28", "H161": "Cl159 1.28"}, "loewdin_charges_e": {"Si11": 0.05, "Cl159": -0.19, "H161": 0.28, "mean of all atoms": 0.04}, "moments_muB": {"cell": 1.0, "Si11": 0.57}, "gap_eV": {"r²SCAN+rVV10": 1.17, "HSE06-D3(BJ)": 1.5}, "dipole_e_Å": -1.01}, {"state": "the surface after the step", "is": "a minimum", "bonded_neighbours_Å": {"Si11": "Si23 2.36, Si27 2.36, Si12 2.41"}, "loewdin_charges_e": {"Si11": 0.05, "mean of all atoms": 0.04}, "moments_muB": {"cell": 1.0, "Si11": 0.6}, "gap_eV": {"r²SCAN+rVV10": 1.21, "HSE06-D3(BJ)": 1.54}, "band_edges_from_the_vacuum_eV": {"r²SCAN+rVV10": {"highest_filled": -6.1, "lowest_empty": -4.89}, "HSE06-D3(BJ)": {"highest_filled": -6.35, "lowest_empty": -4.81}}, "dipole_e_Å": -1.2}, {"state": "the leaving gas", "is": "a molecule of HCl", "lengths_Å": {"H161–Cl159": 1.28}, "stiff_vibrations_per_cm": [2974], "bonded_neighbours_Å": {"Cl159": "H161 1.28", "H161": "Cl159 1.28"}, "loewdin_charges_e": {"Cl159": -0.19, "H161": 0.28, "mean of all atoms": 0.05}, "homo_lumo_gap_eV": {"r²SCAN+rVV10": 7.77, "HSE06-D3(BJ)": 8.29}}]}, "structures": {"about": "Positions in Å of the reacting groups and the atoms that hold them, with the vacuum along +z. The slab is periodic in its plane, so two bonded atoms may be printed a cell apart. The minima and saddles are r²SCAN+rVV10's.", "the path's start": "Si11 8.54 7.80 14.87; Si12 10.97 7.80 14.87; Si23 7.91 5.85 13.68; Si27 7.91 9.75 13.68; Cl159 7.84 7.80 16.81; H161 5.78 8.29 19.15", "the saddle": "Si11 8.54 7.80 14.85; Si12 10.97 7.80 14.87; Si23 7.90 5.85 13.68; Si27 7.91 9.75 13.68; Cl159 7.77 7.80 16.92; H161 7.01 7.75 18.42", "the path's end": "Si11 8.56 7.80 14.81; Si12 10.96 7.80 14.87; Si23 7.90 5.85 13.68; Si27 7.90 9.76 13.68; Cl159 7.72 7.77 18.29; H161 6.99 7.67 19.34"}, "run_times": ["relaxations with the learned potential PET-MAD and D3(BJ) (160 atoms): 28 s on 8 vCPUs (Intel Xeon).", "search for the step's paths with the learned potential PET-MAD and D3(BJ) (161 atoms): 1,154 s on 16 vCPUs (Intel Xeon).", "r²SCAN+rVV10 relaxation in our DFT code, with the learned potential PET-MAD choosing the steps, 2 runs (159 to 160 atoms): 99 to 744 s each on 16 vCPUs (AMD EPYC, Intel Xeon).", "r²SCAN+rVV10 single point in our DFT code, with a search for lower electronic states, 6 runs (159 to 161 atoms): 183 to 376 s each on 16 vCPUs (AMD EPYC).", "r²SCAN+rVV10 relaxation of a molecule in our DFT code, with the learned potential PET-MAD choosing the steps, 2 runs (1 to 2 atoms): 12 to 35 s each on 8 vCPUs (AMD EPYC).", "r²SCAN+rVV10 single point of a molecule in our DFT code, with a search for lower electronic states, 2 runs (1 to 2 atoms): 12 to 34 s each on 8 vCPUs (AMD EPYC).", "r²SCAN+rVV10 search for saddles and their ends in our DFT code, with the learned potential PET-MAD choosing the steps (161 atoms): 2,969 s on 16 vCPUs (AMD EPYC).", "rev-vdW-DF2 single point of a molecule in our DFT code, with a search for lower electronic states, 2 runs (1 to 2 atoms): 9 to 10 s each on 8 vCPUs (AMD EPYC).", "RPBE single point of a molecule in our DFT code, with a search for lower electronic states, 2 runs (1 to 2 atoms): 6 to 7 s each on 8 vCPUs (AMD EPYC).", "HSE06-D3(BJ) single point of a molecule in our DFT code, with a search for lower electronic states, 2 runs (1 to 2 atoms): 8 to 11 s each on 8 vCPUs (AMD EPYC).", "rev-vdW-DF2 single point in our DFT code, with a search for lower electronic states (160 atoms): 109 s on 16 vCPUs (AMD EPYC).", "RPBE single point in our DFT code, with a search for lower electronic states (160 atoms): 55 s on 16 vCPUs (AMD EPYC).", "HSE06-D3(BJ) single point in our DFT code, with a search for lower electronic states (160 atoms): 24 s on one H200.", "rev-vdW-DF2 single points on 4 structures in our DFT code, with a search for lower electronic states (161 atoms): 701 s on 16 vCPUs (AMD EPYC).", "RPBE single points on 4 structures in our DFT code, with a search for lower electronic states (161 atoms): 533 s on 16 vCPUs (AMD EPYC).", "HSE06-D3(BJ) single points on 4 structures in our DFT code, with a search for lower electronic states (161 atoms): 76 s on one H200.", "r²SCAN+rVV10 force constants by finite differences in our DFT code, 5 runs (159 to 161 atoms): 526 to 1,660 s each on 16 vCPUs (AMD EPYC).", "r²SCAN+rVV10 force constants by finite differences in our DFT code, 2 runs (1 to 2 atoms): 24 to 25 s each on 8 vCPUs (AMD EPYC).", "single points of a molecule or a capped cluster in HSE06-D3(BJ), ωB97M-V, r²SCAN+rVV10, in a triple-zeta basis, in our DFT code, 7 runs (1 to 15 atoms): 3 to 20 s each on 8 vCPUs (AMD EPYC, Intel Xeon).", "CCSD(T) of a molecule or a capped cluster in a triple-zeta basis, with MP2 in a quadruple-zeta one, in our DFT code, 7 runs (1 to 15 atoms): 2 to 250 s each on 8 vCPUs (AMD EPYC, Intel Xeon)."]}